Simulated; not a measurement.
{"formula": "Ga2TeS4", "space_group": "I4/m", "property": "Seebeck coefficient against doping and temperature", "of": {"carriers": "electrons"}, "method": {"name": "Boltzmann equation at a constant relaxation time, on r²SCAN's bands with spin–orbit coupling and without rVV10", "program": "The DFT code and BoltzTraP2 26.3.1", "known_error": "In our only tests with gaps over 1 eV in r²SCAN, on three oxides and TiCoSb, whose gaps reach 2.2 eV, it fell short of all 14 measured coefficients, typically by a third."}, "notes": ["BoltzTraP2 interpolated the bands from 300 k-points that symmetry leaves distinct, and misses further points near the edges by about 1 meV.", "Each mass is that of one parabolic band with as many electrons and the same conductivity or Seebeck coefficient.", "The values without an axis are for grains of all orientations side by side.", "While one sign of carrier conducts, the coefficient depends on how the relaxation time changes with energy, and not on its length. The second set of values has scattering in proportion to the density of states, which in doped crystals missed measurements by more, nearly always falling short, and sometimes had the wrong sign.", "The highest power factor is sought among the dopings of 10¹⁷ to 10²¹ per cm³ that give the coefficient the carriers' own sign, and leave the Fermi level within 0.5 eV of the gap.", "Doping only moves the Fermi level in the static crystal's bands, which is crude at 10²¹ per cm³. Phonon drag and polarons are left out, and whether the crystal can be so doped or so heated isn't calculated.", "The remaining notes are on the crystal's structure and ground state.", "The gap in r²SCAN+rVV10 is typically 20 to 30% too narrow, by our tests."], "values": {"net_doping_per_cm3": [1e+18, 1e+19, 1e+20, 1e+21], "seebeck_coefficient_microvolt_per_K": {"300 K": [-579, -383, -201, -73], "600 K": [-688, -490, -296, -122], "900 K": [-740, -542, -345, -157]}, "seebeck_coefficient_with_scattering_by_density_of_states_microvolt_per_K": {"300 K": [-488, -293, -119, -30], "600 K": [-601, -403, -212, -58], "900 K": [-666, -468, -272, -95]}, "seebeck_coefficient_by_axis_microvolt_per_K": {"a": {"300 K": [-579, -382, -201, -75], "600 K": [-691, -493, -299, -126], "900 K": [-744, -546, -349, -161]}, "c": {"300 K": [-580, -384, -199, -65], "600 K": [-678, -480, -286, -107], "900 K": [-725, -527, -329, -138]}}, "conductivity_over_relaxation_time_1e18_per_ohm_m_s": {"300 K": [0.04, 0.4, 3.8, 29], "600 K": [0.031, 0.31, 3.0, 24], "900 K": [0.024, 0.23, 2.3, 19]}, "conductivity_over_relaxation_time_by_axis_1e18_per_ohm_m_s": {"a": {"300 K": [0.046, 0.46, 4.4, 34], "600 K": [0.036, 0.36, 3.5, 29], "900 K": [0.028, 0.28, 2.7, 23]}, "c": {"300 K": [0.027, 0.27, 2.7, 19], "600 K": [0.021, 0.21, 2.0, 15], "900 K": [0.015, 0.15, 1.4, 11]}}, "fermi_level_above_the_conduction_band_bottom_eV": {"300 K": [-0.1, -0.04, 0.03, 0.15], "600 K": [-0.28, -0.16, -0.03, 0.12], "900 K": [-0.48, -0.3, -0.12, 0.08]}, "conductivity_mass_in_electron_masses": {"300 K": [0.71, 0.71, 0.73, 0.96], "600 K": [0.91, 0.91, 0.94, 1.2], "900 K": [1.2, 1.2, 1.2, 1.5]}, "seebeck_mass_in_electron_masses": {"300 K": [1.9, 2.0, 2.1, 2.5], "600 K": [2.3, 2.3, 2.3, 2.3], "900 K": [2.2, 2.2, 2.2, 2.2]}, "highest_power_factor_over_relaxation_time_1e10_W_per_m_K2_s": {"300 K": 19, "600 K": 40, "900 K": 49}, "doping_at_that_power_factor_per_cm3": {"300 K": 4e+20, "600 K": 5e+20, "900 K": 7e+20}, "seebeck_coefficient_at_that_power_factor_microvolt_per_K": {"300 K": -117, "600 K": -165, "900 K": -181}, "gap_of_these_bands_eV": 2.05}, "structure": {"cell": {"a": 7.246, "c": 6.138}, "sites": [["Ga", "4d", 0, 0.5, 0.25], ["Te", "2a", 0, 0, 0], ["S", "8h", 0.1662, 0.333, 0]], "relaxed_in": "r²SCAN+rVV10", "starting_structure": "a calculated one from the Alexandria database"}, "ground_state": {"method": "r²SCAN+rVV10", "program": "dft", "energy_above_hull_meV_per_atom": 8, "magnetic_order": "none"}, "notes_on_the_results": {"notes": ["The bands have a gap of 2.05 eV, against a gap of 2.06 eV without spin–orbit coupling.", "Within 0.3 eV of their bottom, the conduction bands have minima at the zone-boundary point k = (1, 0, 0) (one valley) and at a point near k = (0.26, 0.17, 0) (4 valleys, 0.01 eV higher). Here k is in the reciprocal axes of the conventional cell. Valleys with a barrier of under 15 meV between them count as one."]}, "run_times": {"this_property": ["r²SCAN single point, 2 runs (7 atoms): 8 s (4×4×4 k-mesh) and 10 s (256 k-points) on 4 vCPUs (AMD EPYC).", "r²SCAN single point with band energies, 4 runs (7 atoms, 4×4×4 k-mesh): from 7 s (bands at 36 k-points) to 12 s (bands at 79 k-points) on 4 vCPUs (AMD EPYC), summing to 35 s.", "r²SCAN+SOC single point with band energies, 3 runs (7 atoms, 4×4×4 k-mesh): from 8 s (bands at 42 k-points) to 20 s (bands at 183 k-points) on 16 vCPUs (AMD EPYC), summing to 46 s.", "BoltzTraP2, band interpolation and Boltzmann transport (7 atoms, 6 bands, 300 irreducible k-points): 5 s on 4 vCPUs (Intel Xeon).", "BoltzTraP2, band interpolation and search for valleys (7 atoms, 6 bands, 300 irreducible k-points): 3 s on 4 vCPUs (Intel Xeon).", "Together these used 16 vCPU-minutes."]}}